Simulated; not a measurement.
{"film": "amorphous In–Ga–Zn oxide (In:Ga:Zn = 2:1:1)", "defect": "one H in an oxygen vacancy", "method": "Plane-wave PAW DFT in VASP 6.6.1, with the potentials In_d, Ga_d_GW, Zn, O and H, at 450 eV, in a periodic amorphous cell of about 72 metal atoms, made self-consistent at the one k-point (¼, ¼, ¼). Each run begins with a rough one in PBEsol, which in a charged cell gives a BRMIX warning, as it starts from neutral atoms. Every run is a single point at a structure that r²SCAN relaxed in our DFT code, in a cell that a learned potential had quenched. A defect's structure is a minimum from a search about one site. It needn't be the lowest there, nor its charge the stable one. The cell has one defect for about 100 O, and a uniform background cancels any charge. Its O are matched to the perfect film's by the least movement, which also names any vacant site, and a distance from the defect is from the nearest of that site and its H. r²SCAN and LAK are meta-GGAs, and HSE06 is a screened hybrid. A quadrupole coupling, as NMR sees it, is C_Q = eQV_zz/h, where V_zz is the largest principal value in size of the electric field gradient at the nucleus, with the atoms at rest and no spin. η is that tensor's asymmetry, from 0 to 1, and near 1 the sign of C_Q means little. Q is 2.85783 for ²H, −25.58 for ¹⁷O, 772 for ¹¹⁵In, 107 for ⁷¹Ga and 122 for ⁶⁷Zn, in mb (Pyykkö, Mol. Phys. 116, 1328, 2018), the last good to 8%. The cores are frozen, so their polarisation is left out. The atoms described are any H, any hydroxyl's O, the nearest metal to any H on metal and, where electrons are trapped, the nearby metal or pair of metals whose spheres gain most s electrons in r²SCAN. Beside an H, those must also match the metals that hold the electrons in our DFT code. If that leaves no O or no metal, the most changed one is added, which is that within 4 Å whose 1s level the defect moves most, up or down. In, Ga and Zn count as bonded to O within 2.65, 2.35 and 2.5 Å, and to H within 2.45, 2.2 and 2.25, and H to O within 1.3.", "film's_making": "The film is modelled by 8 cubic, periodic and stoichiometric cells of 171 atoms, with no surface and no hydrogen of their own. A learned potential cooled each from a melt, at 10 K/ps from 1,900 to 700 K, at no pressure. r²SCAN relaxed the cells to zero pressure, though a cube keeps a shear stress of about 1 GPa, and aged them: it put a vacancy (neutral, and +2) or a proton at each O, or a hydride beside each metal atom, relaxed, undid that and relaxed again, and kept any form that was over 0.04 eV lower with no O–O or metal–metal bond. A wider search can still find lower ones. A sputtered or ALD film isn't made so, and its structure may differ.", "known_errors": "Against PySCF's r²SCAN with all electrons in 11 small molecules, the gradients at In, Ga and Zn were on average 10 to 12% too small with the usual potentials, and 2 to 4% with semicore ones, which free the next s and p shells. With either they were about 4% too small at O, and 3% too large at H. In four cells of amorphous InGaZnO₄, semicore potentials raised In's by 10%, Ga's by 9% and Zn's by 4%. No value here is corrected for that. In five defects' cells with the usual potentials, a cutoff of 600 eV or four k-points moved an element's in r²SCAN by under 1% on average. No larger cell was tried, and no second code has repeated a film.", "lab_check": "Against seven measured couplings of Zn, Ga and O in crystalline oxides and hydroxides, r²SCAN's median miss was 20%, which misses our bar of 15%, LAK's 20% and HSE06's 18%. r²SCAN's were 20 to 26% too small at three Ga, 43% at the one Zn, and up to 17% too large at three O. With semicore potentials, which we tried afterwards, its median miss was 18%. We found none at In or H, or in a film.", "series": "Quadrupole couplings: single H atoms in oxygen vacancies in amorphous In–Ga–Zn oxide (In:Ga:Zn = 2:1:1)", "cell": {"name": "cell 6, site 140", "atoms_with_no_defect": "In36 Ga18 Zn18 O99", "side_Å": 13.0, "film's_density_g/cm³": 6.1}, "charge": "−1", "hydrogen_is": "H on metal", "metals_about_the_vacant_site_in_the_perfect_film": "InGaZn", "atoms_within_4_Å_of_the_defect_or_described_below,_by_their_numbers_in_this_cell,_xyz_in_Å": "the vacant site: 0.82 -0.45 1.43; H 170: 0.00 0.00 0.00; Ga 40: 1.72 -0.06 0.25; Zn 60: -1.47 -0.25 0.78; In 9: 2.03 -0.40 2.88; In 13: -0.22 1.84 -1.36; O 161: -1.56 1.80 0.27; O 143: 1.51 -1.29 -1.36; O 169: 1.74 1.77 -0.36; O 133: -1.22 -2.22 0.45; O 137: -0.42 0.36 -2.74; O 101: 0.45 0.25 4.20; O 165: -1.97 0.22 2.63; O 76: -3.11 -0.39 -0.49; In 5: 0.13 -2.92 -1.50; O 105: 3.67 -0.33 -0.28; Ga 49: -0.57 -3.58 1.51; O 159: 3.72 0.97 2.65; Zn 69: -1.64 2.03 2.28; O 85: 2.79 -2.08 3.79; O 74: 0.60 -3.60 2.91; Ga 44: -1.33 -0.29 4.29; In 27: 1.43 -0.44 -3.49; O 166: -1.42 -2.14 4.13; Zn 64: 2.96 2.63 2.52; In 28: 3.36 -2.32 -0.97", "about_this_form": ["A wider search in r²SCAN has since found a lower form at this site and charge.", "In r²SCAN this form's highest filled level lies over the conduction edge or within 0.3 eV of it, so in a larger cell the band may take its electrons.", "Its H is bonded as at charge +1, and metals nearby trap the two further electrons. Except in Ga-rich films with no In, such forms nearly always lie over their site's form at +1 in HSE06, even with the Fermi level at the conduction edge."], "nuclei": [{"nucleus": "²H of atom 170", "is": "an H on metal", "neighbours_(and_how_many_O_each_metal_has)": "Zn at 1.68 Å (4 O), Ga at 1.73 Å (3 O), In at 2.30 Å (5 O); nearest O at 2.40 and 2.41 Å", "C_Q_MHz": {"r²SCAN": 0.069, "LAK": 0.071, "HSE06": 0.072}, "η": {"r²SCAN": 0.34, "LAK": 0.34, "HSE06": 0.34}}, {"nucleus": "¹⁷O of atom 76", "is": "the most changed O within 4 Å", "neighbours_(and_how_many_O_each_metal_has)": "Zn at 2.03 Å (5 O), In at 2.08 Å (6 O), Zn at 2.08 Å (4 O), In at 2.10 Å (4 O)", "from_the_defect_Å": 3.17, "in_the_perfect_film": "Zn at 2.00 Å (5 O), In at 2.05 Å (6 O), In at 2.07 Å (4 O), Zn at 2.44 Å (5 O)", "moved_from_there_Å": 0.02, "in_the_perfect_film_in_r²SCAN": {"C_Q_MHz": 3.34, "η": 0.77}, "C_Q_MHz": {"r²SCAN": -2.53, "LAK": -2.46, "HSE06": -2.64}, "η": {"r²SCAN": 0.86, "LAK": 0.81, "HSE06": 0.91}}, {"nucleus": "⁶⁷Zn of atom 60", "is": "the nearest metal to an H on metal", "neighbours": "O at 1.98, 2.01, 2.08 and 2.12 Å; H at 1.68 Å; nearest metal Zn at 2.74 Å", "from_the_defect_Å": 1.68, "in_the_perfect_film": "O at 1.95, 1.99, 2.07, 2.07 and 2.44 Å; nearest metal Zn at 2.68 Å", "moved_from_there_Å": 0.37, "in_the_perfect_film_in_r²SCAN": {"C_Q_MHz": -18.2, "η": 0.06}, "C_Q_MHz": {"r²SCAN": 11.6, "LAK": 11.9, "HSE06": 12.1}, "η": {"r²SCAN": 0.66, "LAK": 0.64, "HSE06": 0.65}}, {"nucleus": "¹¹⁵In of atom 9", "is": "a metal with a share of the trapped electrons", "neighbours": "O at 2.06, 2.16 and 2.19 Å; nearest metal Ga at 2.66 Å", "from_the_defect_Å": 1.88, "in_the_perfect_film": "O at 2.03, 2.09, 2.10, 2.12 and 2.39 Å; nearest metal Zn at 3.18 Å", "moved_from_there_Å": 0.37, "s_electrons_gained_in_r²SCAN": 0.13, "in_the_perfect_film_in_r²SCAN": {"C_Q_MHz": 182, "η": 0.62}, "C_Q_MHz": {"r²SCAN": -267, "LAK": -276, "HSE06": -285}, "η": {"r²SCAN": 0.36, "LAK": 0.34, "HSE06": 0.34}}, {"nucleus": "⁷¹Ga of atom 40", "is": "a metal with a share of the trapped electrons", "neighbours": "O at 1.94, 2.04 and 2.04 Å; H at 1.73 Å; nearest metal In at 2.66 Å", "from_the_defect_Å": 1.53, "in_the_perfect_film": "O at 1.80, 1.85, 1.88 and 1.93 Å; nearest metal In at 2.98 Å", "moved_from_there_Å": 0.26, "s_electrons_gained_in_r²SCAN": 0.06, "in_the_perfect_film_in_r²SCAN": {"C_Q_MHz": 24.3, "η": 0.75}, "C_Q_MHz": {"r²SCAN": 15.0, "LAK": 16.0, "HSE06": 15.4}, "η": {"r²SCAN": 0.67, "LAK": 0.77, "HSE06": 0.74}}], "other_atoms_within_4_Å": {"columns": "the atom (and its neighbours), its distance from the defect in Å, C_Q in MHz in the perfect film in r²SCAN, the same here in r²SCAN, LAK and HSE06, and η here in r²SCAN", "rows": ["In 13 (5 O and 1 H, was 5 O) 2.30 -339 -313 -310 -330 0.61", "O 161 (InGaZn2) 2.40 4.40 3.80 3.57 3.98 0.12", "O 143 (In3Ga) 2.41 1.71 1.96 1.92 1.96 0.19", "O 169 (In2Ga) 2.51 3.79 2.54 2.33 2.74 0.64", "O 133 (In2GaZn) 2.57 -2.04 -2.38 -2.27 -2.51 0.53", "O 137 (In2Zn) 2.79 -3.56 -3.94 -3.65 -4.15 0.75", "O 101 (In2Ga) 2.88 4.75 4.85 4.47 5.11 0.40", "O 165 (GaZn2) 3.11 3.98 4.20 3.94 4.36 0.65", "In 5 (6 O) 3.28 223 214 211 226 0.89", "O 105 (In3Ga) 3.32 2.83 -2.25 -2.13 -2.42 0.82", "Ga 49 (4 O) 3.43 18.8 18.7 18.6 19.3 0.46", "O 159 (In2Zn) 3.45 5.07 4.53 4.33 4.71 0.32", "Zn 69 (4 O) 3.47 -36.8 -30.8 -30.7 -32.9 0.21", "O 85 (In3) 3.48 4.14 3.65 3.31 3.90 0.36", "O 74 (InGa2) 3.49 5.20 5.11 4.75 5.33 0.59", "Ga 44 (4 O) 3.58 -11.9 -8.8 -8.9 -9.2 0.93", "In 27 (6 O) 3.79 98 115 114 120 0.25", "O 166 (InGa2) 3.89 4.98 5.13 4.78 5.39 0.18", "Zn 64 (3 O) 3.90 53.2 51.5 52.3 52.1 0.57", "In 28 (5 O) 3.96 169 122 121 130 0.63"]}, "run_times": ["r²SCAN ground state, with core levels and field gradients, in VASP, 2 runs (171 atoms): 468 to 719 s each on 16 vCPUs (AMD EPYC, Intel Xeon).", "LAK ground state, with core levels and field gradients, in VASP (171 atoms): 841 s on 16 vCPUs (AMD EPYC).", "HSE06 ground state, with core levels and field gradients, in VASP (171 atoms): 4,364 s on 16 vCPUs (AMD EPYC)."]}